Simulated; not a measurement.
{"formula": "VW4O12", "space_group": "Fmmm", "property": "relaxed structure and formation energy", "method": {"name": "r²SCAN+U (U = 1 eV on V and 3 eV on W)", "program": "dft", "known_error": "On oxides and halides with a U in our tests, it missed measured formation enthalpies by 0.03 eV per atom and volumes by 1% on average. Its competing phases and elements may have used one too. Put on one zero, their energies agreed within 0.13 meV per atom in nine of ten, but about one magnetic run in fifty ended in another state."}, "notes": ["A learned potential took the relaxation's first steps, and DFT finished it. No distortion of lower symmetry was looked for, except any that an order of spins or orbitals brings, so the crystal may be unstable against one.", "The values with spin–orbit coupling rest on a further run, with no atom moved and the spins started along c. All the others leave it out.", "The hull is built from a list of measured and predicted phases of these elements, in the same method. Most of those were relaxed by a learned potential and then loosely by DFT, which in a few left the potential's cell as it was.", "The energies of the metals with a U, and of O₂, F₂ and Cl₂, each have a shift that is fitted to measured formation enthalpies.", "The states at the Fermi level are averaged over about 0.1 eV.", "A label such as W1 counts that element's sites, in the structure's order.", "The formation energy is relative to V's fitted energy, W's fitted energy and O₂'s fitted energy.", "Our list of phases has no other structure of this formula, so none was compared.", "The formation energy isn't corrected for spin–orbit coupling.", "The magnetic orders were compared without spin–orbit coupling, which is strong on W, and can change which is lowest.", "r²SCAN+U can choose the wrong magnetic order, or give one to a crystal that really has none.", "With a U, an order of the d orbitals can distort a crystal far more than it really does."], "caution": "Some of these results are doubtful; see the notes after them.", "structure": {"cell": {"a": 7.252, "b": 10.361, "c": 11.047}, "sites": [["V", "4a", 0, 0, 0], ["W", "8d", 0.25, 0, 0.25], ["W", "8e", 0.25, 0.25, 0], ["O", "8h", 0, 0.3063, 0], ["O", "8i", 0, 0, 0.2993], ["O", "32p", 0.1804, 0.1213, 0.1158]], "relaxed_in": "r²SCAN+U (U = 1 eV on V and 3 eV on W)", "before_relaxation": {"source": "a calculated one from the Alexandria database", "space_group": "I4/mmm", "cell": {"a": 7.712, "c": 7.377}, "sites": [["V", "2a", 0, 0, 0], ["W", "8f", 0.25, 0.25, 0.25], ["O", "8h", 0.304, 0.304, 0], ["O", "16n", 0, 0.2359, 0.1788]]}}, "values": {"formation_energy_eV_per_atom": -2.124, "energy_above_hull_meV_per_atom": 98, "band_gap_eV": 0.0, "states_at_fermi_level_per_eV_per_atom": 0.07, "unenhanced_sommerfeld_coefficient_mJ_per_K2_per_mol_of_atoms": 0.16, "density_g_per_cm3": 7.83, "volume_Å3_per_atom": 12.2, "magnetic_order": "antiferromagnetic", "kind_of_order_is_decided_in_this_method": false, "net_moment_μB_per_formula_unit": 0.0, "band_gap_with_spin_orbit_eV": 0.0, "states_at_fermi_level_with_spin_orbit_per_eV_per_atom": 0.07, "dimensions_of_bonding": 3, "is_polar": false, "nearest_neighbours_Å": {"W–O": 1.89, "V–O": 2.22}, "neighbours": {"V": "8 O at 2.22 Å [VO₈ cube]", "W1": "6 O (2 at 1.89 and 4 at 2.01 Å) [WO₆ octahedron, angles 77 to 103°]", "W2": "6 O (2 at 1.90 and 4 at 1.92 Å) [WO₆ octahedron, angles 84 to 96°]", "O1": "2 W at 1.90 Å (144° apart)", "O2": "2 W at 1.89 Å (147° apart)", "O3": "2 W at 1.92 and 2.01 Å (150° apart) and 1 V at 2.22 Å"}, "shortest_distances_of_other_pairs_Å": {"V–W": 3.16, "W–W": 3.63}, "lowest_mixture_of_other_formulas": [{"formula": "W17O47", "space_group": "P2/m", "share_of_atoms": 0.579, "formation_energy_eV_per_atom": -2.182, "structure_is_from": "the Materials Project"}, {"formula": "VWO4", "space_group": "Cmmm", "share_of_atoms": 0.353, "formation_energy_eV_per_atom": -2.332, "structure_is_by_analogy": true}, {"formula": "WO2", "space_group": "P4_2/mnm", "share_of_atoms": 0.068, "formation_energy_eV_per_atom": -1.988, "structure_is_from": "the Materials Project"}], "energy_above_that_mixture_meV_per_atom": 98}, "notes_on_the_results": {"notes": ["The crystal's relaxation began in space group I4/mmm with 17 atoms in the primitive cell, and didn't keep that symmetry.", "Through its 8 O, V shares edges with 8 W. Through its 6 O, each W shares edges with 2 V, and corners with 6 W (W–O–W 144 to 150°).", "The magnetic order is undecided, since the lowest states are too close to rank with confidence.", "The starting structure's symmetry leaves electrons in a partly filled degenerate level, so strains that split it were tried too, and led to this state.", "Occupations of the d shells' natural orbitals, out of 1 for each spin, with U = 1 eV on V and 3 eV on W: V, majority 0.99 × 2, 0.33, 0.21, 0.19 and minority 0.16, 0.14 × 2, 0.05, 0.04; W2, 0.39, 0.38, 0.36, 0.35, 0.31 in both spins; W1, majority 0.91, 0.49, 0.41, 0.35, 0.32 and minority 0.35, 0.32, 0.25, 0.22, 0.15.", "The electrons with a U may settle in several states, and this is the lowest that a search found in this cell. The orbitals with a U have less symmetry than the starting structure, and the atoms were free to follow.", "The crystal comes out as a metal with its U, which suits insulators: a U favours moments, and an order of charges or orbitals that would open a gap can be missed."]}, "run_times": {"relaxation_and_ground_state": ["The learned potential PET-OMat, first guess at the structure, which DFT may not use (17 atoms): 8 s on 4 vCPUs (Intel Xeon).", "r²SCAN+U single point, 16 runs: from 6 s (17 atoms, 5×5×5 k-mesh, light settings) to 31 s (34 atoms, 16 k-points, spin-polarised, light settings) on 4 vCPUs, summing to 4.8 min.", "r²SCAN+U single point, 34 runs (spin-polarised): from 8 s (17 atoms, 192 k-points, light settings) to 3.1 min (68 atoms, 120 k-points) on 16 vCPUs, summing to 26 min.", "r²SCAN+U search for the lowest filling of the orbitals, 3 runs (spin-polarised, light settings): from 32 s (34 atoms, 8 k-points) to 11 min (17 atoms, 16 k-points) on 4 vCPUs (AMD EPYC), summing to 13 min.", "r²SCAN+U relaxation, 15 runs: from 15 s (17 atoms, 6×6×6 k-mesh, 6 steps) to 16 min (68 atoms, 50 k-points, spin-polarised, 16 steps) on 16 vCPUs, summing to 51 min.", "r²SCAN+U single point (34 atoms, 96 k-points, spin-polarised, light settings): 1.8 min on 16 vCPUs (AMD EPYC).", "r²SCAN+U single point, 2 runs (34 atoms, 240 k-points, spin-polarised): 4.4 to 4.8 min each on 32 vCPUs (AMD EPYC).", "r²SCAN+U single point, 2 runs (34 atoms, 16 k-points, spin-polarised, light settings): 39 to 71 s each on 4 vCPUs (AMD EPYC).", "r²SCAN+U relaxation (34 atoms, 96 k-points, spin-polarised, 5 steps): 5.5 min on 32 vCPUs (AMD EPYC).", "r²SCAN+U single point with band energies (34 atoms, 240 k-points, bands at 98 k-points, spin-polarised): 87 s on 16 vCPUs (AMD EPYC).", "r²SCAN+U single point with density of states (34 atoms, 63 k-points, 504-point k-mesh for the density of states, spin-polarised): 64 s on 16 vCPUs (AMD EPYC).", "r²SCAN+U+SOC single point with density of states (34 atoms, 63 k-points, 504-point k-mesh for the density of states): 11 min on 32 vCPUs (AMD EPYC).", "Together these used 36 vCPU-hours."]}}